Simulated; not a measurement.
{"formula": "Ba(BF4)3", "space_group": "P6_3/m", "property": "surface energy and work function", "of": {"face": "(1 0 -1 1)", "termination": "2 F, with Ba at 0.30 Å beneath it as cut"}, "method": {"name": "r²SCAN on a slab", "program": "dft"}, "notes": ["The cut breaks 8.2 Ba–F (2.67 to 2.73 Å) and 2.1 B–F (1.39 Å) bonds per nm², for the two new faces together.", "The slab is bare and stoichiometric. A learned potential (PET-OMat) chose its cut and starting positions, from which r²SCAN relaxed it, with its middle held.", "The remaining notes are on the crystal's structure and ground state.", "r²SCAN can give a metal moments that are too large, or that the real one lacks, and can choose the wrong order."], "caution": "Some of these results are doubtful; see the notes after them.", "structure": {"cell": {"a": 9.37, "c": 6.463}, "sites": [["Ba", "2c", "1/3", "2/3", 0.25], ["B", "6h", 0.3957, 0.1012, 0.25], ["F", "6h", 0.0073, 0.4645, 0.25], ["F", "6h", 0.225, 0.0154, 0.25], ["F", "12i", 0.2014, 0.7499, 0.573]], "relaxed_in": "r²SCAN", "starting_structure": "a calculated one from the Alexandria database", "slab": {"atoms": 96, "thickness_A": 15.2, "surface_cell": {"a": 9.37, "b": 11.38, "gamma": 65.7}}}, "values": {"surface_energy_J_per_m2": null, "work_function_eV": null}, "ground_state": {"method": "r²SCAN", "program": "dft", "energy_above_hull_meV_per_atom": 65, "magnetic_order": "ferromagnetic", "kind_of_order_is_decided_in_this_method": false}, "notes_on_the_results": {"notes": ["More than 3.5 Å below the face, neighbouring atoms move 0.8 Å against each other as the slab relaxes, so it may no longer be a piece of this crystal. So its figures are unreliable, and none is given as a value.", "The remaining notes are on the crystal's structure and ground state.", "The magnetic order is undecided, since a rougher run with opposed spins, which are slight within the atomic spheres, ended near or below parallel spins and wasn't followed up.", "The ground state's Fermi level lies less than 0.1 eV below a gap of about 9.3 eV, with 2 holes between them for every 32 atoms. The crystal's carriers and moments are those of holes in its anions' p bands. A functional without exact exchange spreads such holes too far, and so can a hybrid on the same symmetric structure. A real crystal would probably trap them, on single anions or in bonds between two, and not be a magnetic metal."], "on_the_method": {"known_error": "None applies, since it gives no value."}}, "run_times": {"this_property": ["The learned potential PET-OMat, first guess at the structure, which DFT may not use (32 atoms): 13 s on 4 vCPUs (AMD EPYC).", "The learned potential PET-OMat, screening and relaxations of candidate slabs, 4 runs: from 4.0 min (at most 96 atoms, 1 face) to 13 min (at most 200 atoms, 7 faces) on 16 vCPUs (AMD EPYC), summing to 28 min.", "r²SCAN relaxation in a fixed cell, 5 runs (spin-polarised, cell with vacuum): from 9.4 min (64 atoms, 24 k-points, 22 steps) to 25 min (96 atoms, 16 k-points, 19 steps) on 16 vCPUs (Intel Xeon), summing to 79 min.", "r²SCAN single point, 8 runs (spin-polarised): from 2.2 min (32 atoms, 432 k-points) to 12 min (64 atoms, 54 k-points, cell with vacuum) on 16 vCPUs (Intel Xeon), summing to 46 min.", "Together these used 41 vCPU-hours.", "These runs were for 5 cuts of its faces together."]}}